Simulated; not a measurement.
{"formula": "KNaAuBi", "space_group": "P2_1/m", "property": "refractive index and optical absorption", "method": {"name": "r²SCAN with spin–orbit coupling, by independent particles, with the shift that would give HSE06's gap without the coupling, and without excitons, local fields or phonons", "program": "dft", "known_error": "In our tests it missed 15 measured gaps of compounds of Tl, Pb or Bi by 0.4 eV on average, mostly too low, and eight refractive indices were 4% too high."}, "notes": ["Each transition is smeared by 0.1 eV, which limits how well an onset is placed.", "The remaining notes are on the crystal's structure and ground state.", "The ground state's two gaps alone don't show whether spin–orbit coupling has inverted the bands.", "Without spin–orbit coupling, the gap in r²SCAN+rVV10 of a compound of Pb, Bi or Po can be far wider than the real one, as it is in PbTe and Bi₂Te₃.", "With spin–orbit coupling a gap in r²SCAN+rVV10 is usually too narrow, unless the bands are inverted, so it needn't be nearer the real one than the gap without."], "structure": {"cell": {"a": 5.945, "b": 5.979, "c": 6.935, "beta": 104.91}, "sites": [["K", "2e", 0.4491, 0.25, 0.8446], ["Na", "2e", 0.8379, 0.25, 0.528], ["Au", "2a", 0, 0, 0], ["Bi", "2e", 0.2646, 0.25, 0.3118]], "relaxed_in": "r²SCAN+rVV10", "starting_structure": "a calculated one from the Open Quantum Materials Database"}, "values": {"refractive_index_at_long_wavelengths": 3.6, "electronic_permittivity": 12.9, "refractive_index_at_589_nm": 3.51, "refractive_index_at_589_nm_by_polarisation": {"along b": 3.06, "at 7° from a": 3.16, "nearly perpendicular to the ab plane": 4.32}, "birefringence_at_long_wavelengths": 1.568, "birefringence_at_589_nm": 1.263, "abbe_number": null, "onset_of_direct_absorption_at_1_per_μm_eV": 0.92, "onset_above_band_gap_eV": 0.23, "onset_of_direct_absorption_at_10_per_μm_eV": 1.13, "direct_absorption_at_589_nm_per_μm": 47, "efficiency_of_an_ideal_solar_cell_0.5_μm_thick_by_direct_absorption_percent": 19.4}, "ground_state": {"method": "r²SCAN+rVV10", "program": "dft", "energy_above_hull_meV_per_atom": 0, "magnetic_order": "none"}, "notes_on_the_results": {"notes": ["Every transition is moved up by 0.19 eV, which without the coupling would make the least direct gap 1.26 eV, as in HSE06. The coupling narrows r²SCAN's least direct gap by 0.34 eV, to 0.73 eV, which the shift makes 0.92 eV. It narrows r²SCAN's band gap by 0.27 eV, and the same change turns the 0.96 eV in HSE06 into 0.69 eV.", "Some polarisation reaches 1 per μm at 0.92 eV, and at 1.33 eV all of them do, a spread of 0.41 eV. The first polarisation lies along b and the last perpendicular to the bc plane, 90° apart.", "Up to 8 eV, the mean ε₂, smoothed by 0.1 eV, has a peak of 16 at 2.0 eV.", "Light of 589 nm lies above the direct gap, so the index there is the real part of a complex one, which we haven't tested and which can change fast with the wavelength. The mean index doesn't rise from 656 nm to 486, where it is 4.05 and 3.03, so it has no Abbe number.", "Sunlight (AM1.5G) offers 60.9 mA/cm² above the band gap of 0.69 eV, of which a film 500 nm thick on a mirror, with no reflection at its front, absorbs 51.7 by direct transitions. With only the radiative loss of a perfect absorber with that gap, a film's efficiency would be 19.4%.", "Without the coupling, by the same functional and shift, absorption would reach 1 per μm at 1.26 eV, which is 0.30 eV above its band gap of 0.96 eV; the spread between polarisations would be 0.31 eV; at 589 nm the absorption would be 53 per μm and the index 4.04; a film's efficiency would be 22.6%."]}, "run_times": {"this_property": ["r²SCAN single point, 2 runs (8 atoms): 10 s (40 k-points) and 32 s (160 k-points) on 4 vCPUs (Intel Xeon).", "r²SCAN single point with band energies (8 atoms, 96 k-points, bands at 171 k-points): 6 s on 16 vCPUs (AMD EPYC).", "r²SCAN single point with band energies, 2 runs (8 atoms, 96 k-points): 17 s (bands at 20 k-points) and 44 s (bands at 71 k-points) on 4 vCPUs (Intel Xeon).", "HSE06 single point with band energies (8 atoms, 60 k-points, bands at 11 k-points): 16 s on 16 vCPUs (AMD EPYC).", "r²SCAN+SOC single point with band energies (8 atoms, 60 k-points, with a search for the band edges over many further k-points): 32 s on 16 vCPUs (Intel Xeon).", "r²SCAN+SOC ground state and band symmetries (8 atoms, 144 k-points): 51 s on 16 vCPUs (AMD EPYC).", "r²SCAN+SOC single point with independent-particle optics (8 atoms, 200 k-points, 1,600-point k-mesh for the optics, 190 bands): 5.2 min on 16 vCPUs (AMD EPYC).", "r²SCAN single point with independent-particle optics (8 atoms, 200 k-points, 1,600-point k-mesh for the optics, 95 bands): 34 s on 16 vCPUs (AMD EPYC).", "r²SCAN single point with independent-particle optics (8 atoms, 150 k-points, 75-point k-mesh for the optics, 95 bands, k·p interpolation between the k-points): 1.9 min on 4 vCPUs (Intel Xeon).", "Together these used 2.2 vCPU-hours."]}}